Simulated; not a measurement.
{"fragment": "RhF2", "formula": "RhF2", "covered_by": "Cl*, 3 in the cell, or 3.0 a nm²", "face": "RhAl(110)", "about": "Part of a network of reactions for the thermal atomic layer deposition of RhAl on itself. The slab was cut from the crystal at rev-vdW-DF2's lattice (a = 2.990 Å), and is 6.4 Å thick, with its lowest 50% of atoms held and Al and Rh outermost. In rev-vdW-DF2 it had the lowest surface energy of 8 endings of 5 low-index faces that aren't polar, each in its smallest cell, at chemical potentials midway between those of the film's equilibria with its two neighbouring solids. In rev-vdW-DF2's tests of this slab with Cl, CO and an adatom, a finer k-mesh than the energies' moved an energy of adsorption by up to 0.04 eV (2.3%), a wider cell (where the site was the same) by 0.009 eV (0.5%), and more held layers by 0.06 eV (3.7%), where the percentages are of those energies' mean size.", "method": "Plane-wave PAW DFT in our DFT code. rev-vdW-DF2 made the structures and vibrations, from starts that learned potentials proposed, and r²SCAN+rVV10, optB88-vdW and RPBE are single points on those structures. optB88-vdW is close kin to rev-vdW-DF2, so their agreement shows little. RPBE has no dispersion, so it binds large fragments too weakly, to the slab and to each other. A star marks what is adsorbed. Energies are electronic, with no zero-point energy unless they say so. PET-MAD ran with D3 dispersion. The slab is Al32Rh32, with its lowest 32 atoms held, in a cell of 1.01 nm² by 22.5 Å, with a dipole correction. Its k-mesh is 2×2 shifted for structures and 3×3 for energies, which are extrapolated from a Gaussian smearing of 0.2 eV. Each energy had a search for lower electronic states. rev-vdW-DF2's also tested for a magnet, and the other methods have spin only where it found one. In a bond or a structure the slab's atoms are marked (s) and the layer's (l), and z is from the slab's highest atom under the layer alone. Atoms count as bonded within 1.22 times the sum of their covalent radii plus 0.1 Å, and hollows of different stacking aren't told apart. Wavenumbers are with the slab held still, so by the reduced mass the stretch of a bond to one of its atoms is too low, by up to about half where that atom is much the lighter. The layer is held still too, so the stretch of a heavy atom's bond to one of its light atoms can be several times too low. The layer's copies are spectators, and whatever the equation names is added to them. Every structure has that same count, which stay whole on the slab but are arranged anew, and its energy is taken against the layer alone, as its own search arranged it, which needn't be the lowest way. What is added can squeeze the spectators into the rest of a small cell, which can cost more than on a wide face at this coverage. Only a metal atom that is added, bare or in a complex, may bond to spectators, and not if one of its ligands is their like. Any other bond to one counts as another species, and so as another step. Whether such a layer would form, or last at a process's temperature, isn't tested here.", "the_layer_alone_in_rev-vdW-DF2": {"copies_by_their_bonds": {"Cl to 1 Al and 2 Rh": 3}}, "known_errors": ["Against 9 binding energies of H, O and small molecules on Ru, Rh and Ir, derived from measurements, the mean absolute error was 0.33 eV (29% of the mean size) in rev-vdW-DF2, 0.49 (43%) in r²SCAN+rVV10, 0.33 (29%) in optB88-vdW and 0.29 (25%) in RPBE. In rev-vdW-DF2, all of them were too strong. RPBE's error is mostly that of NH₃ and two alkanes, which it binds too weakly or not at all. In rev-vdW-DF2, 7 differences between them of over 0.2 eV (0.61 on average) were 25% off, and 100% had the right sign. So rev-vdW-DF2 missed our pass mark (0.2 eV and 25%, with differences under 50% off and 85% right in sign). Trends between faces are barely tested. No measured case had a halogen, a precursor or a large ligand, or was on Mo or a compound.", "In all 26 whole reactions that were checked against tabulated enthalpies (of metal halides, carbonyls and RuO₄), all four methods put the way from the gaseous precursor to the film too far uphill, by a mean 1.6 to 1.9 eV a molecule (47% to 57% of the mean size). Their spread doesn't show this error, and how it's shared among the steps is unknown.", "That check is of clean faces. Among spectators only two values were checked, water's binding among O on Ru and CO's barrier to burning among O on Rh (with 0.44 of a layer, against the measured 0.5), and the mean absolute error was 0.18 eV (20% of the mean size) in rev-vdW-DF2, 0.33 (37%) in r²SCAN+rVV10, 0.18 (21%) in optB88-vdW and 0.27 (30%) in RPBE. These are too few for a pass.", "A lower arrangement may exist. A fragment that is no step's reactant has seldom had such a start.", "Of 161 random states and tops on covered faces, a search twice as long from another seed found one lower by over 0.1 eV for 29 (18%), by 1.12 eV at most, and only a higher one for 25. It found one for 1 of the 2 that had none.", "In 14 random cases with no spin in the narrower cells, VASP's r²SCAN+rVV10 gave the saddles' heights over their two ends within 0.008 eV of this program's on average (1.0% of their mean size), and 0.04 eV at worst."], "search": "The learned potential PET-MAD relaxed 72 starts, and then 32 changes to the lowest. One more had DFT's state on the clean face, held while the spectators settled. Some were set aside, as it broke up (16 starts). Another learned potential relaxed the lowest again. DFT relaxed 3 of the proposed structures.", "reaction": "Rh(solid) + 2 HF(g) → RhF2* + H2(g)", "its_energy_eV": {"covered": {"rev-vdW-DF2": -0.27, "r²SCAN+rVV10": -0.45, "optB88-vdW": -0.61, "RPBE": 0.12, "range": "0.73 eV, 201% of their mean size (0.34 eV without RPBE)", "signs": "differ, but only by RPBE's"}, "clean": {"rev-vdW-DF2": -0.24, "r²SCAN+rVV10": -0.38, "optB88-vdW": -0.55, "RPBE": 0.06}}, "rise_from_the_clean_face_eV": {"rev-vdW-DF2": -0.03, "r²SCAN+rVV10": -0.07, "optB88-vdW": -0.05, "RPBE": 0.06, "range": "0.13 eV, of values near zero (0.04 eV without RPBE)", "signs": "differ, but only by RPBE's"}, "in_rev-vdW-DF2": {"bonded": "Rh to 2 Al and 2 Rh; F to 1 Al (×2)", "bonded_on_the_clean_face": "Rh to 2 Al and 2 Rh; F to 1 Al (×2)", "bonds_to_the_slab_Å": {"Rh1–Rh(s)": [2.64, 2.64], "Rh1–Al(s)": [2.81, 2.84], "F2–Al(s)": [1.8], "F3–Al(s)": [1.81]}, "own_bonds_Å": {"Rh1–F2": 2.05, "Rh1–F3": 2.04}, "bader_charge_e": -1.25, "bader_charges_e": {"Rh1": 0.34, "F2": -0.8, "F3": -0.79}, "work_function_eV": {"the_layer_alone": 5.12, "with_it": 5.18}, "to_the_nearest_spectators_Å": ["F3–Cl(l) 3.30", "F3–Cl(l) 3.31", "Rh1–Cl(l) 6.05"], "structure_Å": "Rh1 0.00 0.00 2.01; F2 1.67 -1.18 2.15; F3 -1.67 1.18 1.92; Al(s) -1.72 1.22 0.11; Al(s) 1.86 -1.32 0.36; Rh(s) -0.73 -1.22 -0.22; Rh(s) 0.90 1.09 -0.22; Cl(l) -4.43 -0.64 1.80; Cl(l) -0.87 4.39 1.80; Cl(l) 2.74 5.39 1.80"}, "run_times": ["a search for a fragment's layers with the learned potential PET-MAD (80 atoms): 2,173 s on 16 vCPUs (AMD EPYC).", "anneals by molecular dynamics, and relaxations with a learned potential, and not DFT (67 atoms): 84 s on one shared H100.", "relaxations with a learned potential, and not DFT, 2 runs (67 to 70 atoms): 2 to 3 s each on one shared H100.", "rev-vdW-DF2 relaxation of a slab in our DFT code, 8 runs (67 to 70 atoms): 34 to 252 s each on 16 vCPUs (AMD EPYC, Intel Xeon).", "rev-vdW-DF2 single point on a slab in our DFT code, with a search for lower electronic states, 3 runs (67 to 70 atoms): 15 to 284 s each on 16 vCPUs (AMD EPYC, Intel Xeon).", "a search for a fragment's poses with the learned potential PET-MAD (67 atoms): 298 s on 16 vCPUs (AMD EPYC).", "a search for a fragment's poses among spectators with the learned potential PET-MAD (70 atoms): 162 s on 16 vCPUs (AMD EPYC).", "a search for spectators' places around a held fragment with the learned potential PET-MAD (70 atoms): 52 s on 16 vCPUs (AMD EPYC).", "r²SCAN+rVV10 single point on a slab in our DFT code, with a search for lower electronic states, 2 runs (67 to 70 atoms): 130 to 178 s each on 16 vCPUs (AMD EPYC, Intel Xeon).", "optB88-vdW single point on a slab in our DFT code, with a search for lower electronic states, 2 runs (67 to 70 atoms): 51 to 90 s each on 16 vCPUs (Intel Xeon).", "RPBE single point on a slab in our DFT code, with a search for lower electronic states, 2 runs (67 to 70 atoms): 29 to 52 s each on 16 vCPUs (AMD EPYC, Intel Xeon).", "rev-vdW-DF2 force constants of an adsorbate by finite differences in our DFT code (70 atoms): 225 s on 16 vCPUs (AMD EPYC)."]}